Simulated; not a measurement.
{"formula": "Pt7CuGe2", "space_group": "I4/mmm", "property": "optical response and colour of a metal", "method": {"name": "r²SCAN", "program": "dft", "known_error": "In our tests on 21 metals, its reflectance near 633 nm missed the measured one by 4 percentage points in the median, but by 19 to 28 in copper, TiN and AuAl₂, and in an earlier test by 38 in VN."}, "notes": ["The spectrum is that of independent particles, without local fields or spin–orbit coupling. The free electrons' damping isn't calculated, but taken as 0.1 eV. The transitions between bands are smeared by 0.1 eV, and their lifetimes, which would smooth peaks and dips, are left out.", "A reflectance is a flat surface's at normal incidence, and the colour is that of its mirror reflection in daylight. They and ε are means over polarisations. The film is free-standing and has that mean ε, and the sunlight is AM1.5G. The sphere is far smaller than the wavelength, and a value for a range is a mean over photon energy.", "The lowest plasmon is taken as the first energy at which ε₁ rises through zero with an ε₂ under 2, or under 5 if that zero is sharp. The strongest peak of energy loss can lie far higher. Over 8 eV ε₁ often grazes zero, so the plasmon can be many eV wide, and another zero could have counted. Its energy hasn't been tested against measurement."], "values": {"unscreened_plasma_energy_of_free_electrons_eV": 4.63, "least_unscreened_plasma_energy_over_polarisations_eV": 4.52, "polarisation_of_plasmon_and_onset": "none, as they are those of the mean ε", "lowest_plasmon_eV": 21.95, "interband_onset_eV": null, "reflectance_percent": {"450 nm": 59, "550 nm": 60, "633 nm": 61, "650 nm": 61}, "permittivity_at_633_nm": {"ε1": -5.8, "ε2": 21}, "interband_ε2": {"0.5 eV": 102, "0.75 eV": 79, "1 eV": 47, "1.25 eV": 30, "1.5 eV": 23, "2 eV": 20, "3 eV": 11, "5 eV": 6.3}, "plasmonic_quality_−ε1/ε2_at_633_nm": 0.28, "colour_CIELAB": {"L*": 82, "a*": 0, "b*": 1, "C*": 1}, "sunlight_absorbed_by_an_opaque_piece_percent": 33, "daylight_through_a_10_nm_film_percent": 21, "width_of_hyperbolic_range_eV": 0.0, "absorption_of_a_small_sphere_in_water_um2_per_um3": {"400 to 700 nm": 16, "700 to 1350 nm": 4.3}, "mean_interband_ε2_from_800_to_2500_nm": 54}, "structure": {"cell": {"a": 3.941, "c": 20.308}, "sites": [["Pt", "2a", 0, 0, 0], ["Pt", "4d", 0, 0.5, 0.25], ["Pt", "8g", 0, 0.5, 0.0954], ["Cu", "2b", 0, 0, 0.5], ["Ge", "4e", 0, 0, 0.1724]], "relaxed_in": "r²SCAN", "starting_structure": "a calculated one from the Alexandria database"}, "ground_state": {"method": "r²SCAN", "program": "dft", "energy_above_hull_meV_per_atom": 27, "magnetic_order": "none"}, "notes_on_the_results": {"notes": ["The free electrons' plasma energy is 4.63 eV (4.7 across c and 4.5 along c). The mean ε₁ first rises through zero at 5.61 eV, but with an ε₂ of 5.9 that is too damped to count as a plasmon. The lowest zero that is sharp, or has little loss, is the plasmon at 21.95 eV.", "The mean ε₂ of the transitions between bands is already over 1 at 0.3 eV, the lowest energy that is looked at, so no onset is given. A clear window, in which it stays under 1 just above the plasmon, is looked for only where the plasmon lies under 5 eV.", "At 633 nm, by axis, ε is −2.7 + 22i across c and −12 + 18i along c. Depending on the polarisation, it reflects 58% across c and 68% along c, a contrast of 10 points.", "The absorption of a small sphere of it in water has no strong, clear peak between 0.5 and 5 eV, but rises to 72 μm² per μm³ by 5 eV. The sphere's plasmon needs ε₁ near −3.5 and a small ε₂.", "From 5.28 eV to 6.45 eV, ε₁ is negative for one polarisation and positive for another, and that is the widest of several such stretches. But to count as hyperbolic it has to be larger in size than ε₂ in both, and no such range is 0.05 eV wide. Within that stretch it comes nearest at 6.11 eV, where ε is −0.45 + 6.0i across c and 0.49 + 6.3i along c."]}, "run_times": {"this_property": ["r²SCAN single point with independent-particle optics (10 atoms, 512 k-points, 171 bands, k·p interpolation between the k-points): 2.7 min on 4 vCPUs (AMD EPYC)."]}}